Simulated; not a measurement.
{"formula": "CaLu2O4", "space_group": "Pnma", "property": "thermal expansion", "method": {"name": "the quasi-harmonic approximation to first order (Grüneisen's relation), by finite displacements in r²SCAN", "program": "The DFT code for the forces and stresses, with our own scripts for the phonons and their sums", "known_error": "In our test of r²SCAN on 31 insulators without moments, mostly simple and all bonded in three dimensions, the mean coefficient near 300 K was typically 9% from the measured one, and nine in ten were within 20%, while the seven whose axes were compared, all uniaxial, were typically 1 × 10⁻⁶/K off along an axis and 4 at worst, which a crystal that expands more may exceed."}, "notes": ["The phonons are frozen waves at 2 special wavevectors, in supercells of up to 56 atoms, with the crystal pulled and pushed by up to 0.8%.", "The modes and the stiffness are kept as at 0 K, so above 300 K a real crystal's coefficient usually rises further than these do.", "The full quasi-harmonic approximation, which lets the crystal soften as it swells and here, as a simplification, takes each frequency as a straight line in the strain, tends to overshoot in insulators.", "The listed modes are at the volume of 0 K, and their Grüneisen parameters are for pressure from all sides. A single mode's is less sure than a group's, above all at a low frequency.", "Left out are defects, melting and other changes of phase, and any anharmonicity beyond the modes' shift with strain.", "A mean coefficient is over the directions, and at one temperature unless a range is named. The bulk moduli are Reuss's bound. Those at 0 and 300 K are the static lattice's at those temperatures' volumes, so they have only the softening that comes from swelling. The modes are grouped by frequency, and their Grüneisen parameters are weighted by heat capacity. Those, the thermal pressures and any compliances are at the volume of 0 K with zero-point motion, and the mean coefficient is the thermal pressure over three times the modulus there.", "Wavevectors q are in the reciprocal axes of the conventional cell.", "The remaining notes are on the crystal's structure and ground state.", "The gap in r²SCAN is typically 20 to 30% too narrow, by our tests."], "caution": "Some of these results are doubtful; see the notes after them.", "structure": {"cell": {"a": 9.692, "b": 3.285, "c": 11.549}, "sites": [["Ca", "4c", 0.2454, 0.25, 0.1489], ["Lu", "4c", 0.0769, 0.25, 0.8895], ["Lu", "4c", 0.0786, 0.25, 0.3876], ["O", "4c", 0.0781, 0.25, 0.5801], ["O", "4c", 0.2866, 0.25, 0.8185], ["O", "4c", 0.3685, 0.25, 0.5214], ["O", "4c", 0.491, 0.25, 0.2858]], "relaxed_in": "r²SCAN", "starting_structure": "a measured one from the Crystallography Open Database"}, "values": {"mean_linear_expansion_at_300_K_1e-6_per_K": 11.3, "expansion_by_axis_at_300_K_1e-6_per_K": {"a": 18.9, "b": 8.6, "c": 6.4}, "thermal_pressure_by_axis_at_300_K_MPa_per_K": {"a": 4.4, "b": 4.6, "c": 3.4}, "compliances_at_0_K_per_TPa": {"S11": 6.29, "S22": 3.79, "S33": 4.4, "S12": -1.28, "S13": -0.93, "S23": -0.94}, "mean_linear_expansion_by_temperature_1e-6_per_K": {"100 K": 6.1, "200 K": 9.7, "300 K": 11.3, "400 K": 12.0, "500 K": 12.3, "700 K": 12.7, "1000 K": null, "1300 K": null}, "mean_linear_expansion_from_300_to_1000_K_1e-6_per_K": null, "fully_quasi_harmonic_expansion_at_300_K_1e-6_per_K": 11.7, "mean_gruneisen_parameter_at_300_K": 1.59, "mean_frequency_by_third_of_the_modes_cm-1": {"lowest": 114, "middle": 278, "highest": 480}, "gruneisen_parameter_by_third_of_the_modes": {"lowest": 1.9, "middle": 1.6, "highest": 1.1}, "part_of_mean_expansion_by_third_of_the_modes_1e-6_per_K": {"lowest": 5.3, "middle": 3.9, "highest": 2.0}, "thermal_pressure_at_300_K_MPa_per_K": 4.1, "zero_point_swelling_percent_of_volume": 0.71, "volume_at_300_K_Å3_per_atom": 13.31, "density_at_300_K_g_per_cm3": 8.09, "static_bulk_modulus_GPa": 123, "bulk_modulus_at_0_K_GPa": 122, "bulk_modulus_at_300_K_GPa": 122, "heat_capacity_at_constant_pressure_at_300_K_J_per_K_mol_atoms": 21.0, "specific_heat_at_300_K_J_per_g_K": 0.324, "calculated_wavevectors": [{"at": "q = (0, 0, 1/2)", "percent_of_zone": 50.0, "modes_as_cm-1_and_gruneisen_parameter": [[38, 0.2], [38, 0.2], [40, 2.2], [40, 2.2], [69, 2.7], [69, 2.7], [70, 2.8], [70, 2.8], [82, 0.7], [82, 0.7], [82, 2.1], [82, 2.1], [92, 2.6], [92, 2.6], [94, 0.7], [94, 0.7], [104, 1.2], [104, 1.2], [111, 4.9], [111, 4.9], [119, 3.3], [119, 3.3], [127, 3.9], [127, 3.9], [147, 1.0], [147, 1.0], [160, 2.2], [160, 2.2], [167, 0.8], [167, 0.8], [184, 1.57], [184, 1.57], [218, 3.52], [218, 3.52], [234, 1.75], [234, 1.75], [238, 2.13], [238, 2.13], [263, 2.4], [263, 2.4], [265, 0.64], [265, 0.64], [268, 1.91], [268, 1.91], [290, 0.98], [290, 0.98], [297, 1.97], [297, 1.97], [306, 1.0], [306, 1.0], [323, 1.23], [323, 1.23], [340, 1.24], [340, 1.24], [348, 1.73], [348, 1.73], [368, 1.48], [368, 1.48], [369, 1.64], [369, 1.64], [399, 1.32], [399, 1.32], [408, 0.78], [408, 0.78], [456, 1.19], [456, 1.19], [461, 1.18], [461, 1.18], [461, 1.41], [461, 1.41], [465, 1.37], [465, 1.37], [490, 0.93], [490, 0.93], [499, 1.05], [499, 1.05], [551, 0.69], [551, 0.69], [577, 0.98], [577, 0.98], [636, 0.83], [636, 0.83], [662, 0.78], [662, 0.78]]}, {"at": "q = (0, 1/2, 1/2)", "percent_of_zone": 50.0, "modes_as_cm-1_and_gruneisen_parameter": [[86, 1.1], [86, 1.1], [90, 3.5], [90, 3.5], [94, 2.2], [94, 2.2], [97, 1.3], [97, 1.3], [119, 0.8], [119, 0.8], [123, 1.1], [123, 1.1], [124, 0.7], [124, 0.7], [124, 1.1], [124, 1.1], [135, 3.2], [135, 3.2], [149, 1.4], [149, 1.4], [176, 2.67], [176, 2.67], [182, 1.76], [182, 1.76], [188, 1.15], [188, 1.15], [193, 1.05], [193, 1.05], [205, 1.93], [205, 1.93], [217, 2.14], [217, 2.14], [226, 1.66], [226, 1.66], [232, 1.16], [232, 1.16], [243, 2.33], [243, 2.33], [245, 2.38], [245, 2.38], [291, 1.43], [291, 1.43], [299, 1.52], [299, 1.52], [308, 0.98], [308, 0.98], [313, 1.0], [313, 1.0], [344, 0.88], [344, 0.88], [349, 1.1], [349, 1.1], [373, 1.19], [373, 1.19], [381, 1.3], [381, 1.3], [386, 0.98], [386, 0.98], [395, 0.85], [395, 0.85], [412, 1.12], [412, 1.12], [414, 1.42], [414, 1.42], [436, 1.13], [436, 1.13], [443, 1.26], [443, 1.26], [443, 0.96], [443, 0.96], [453, 0.99], [453, 0.99], [474, 0.96], [474, 0.96], [485, 1.51], [485, 1.51], [563, 0.86], [563, 0.86], [573, 0.97], [573, 0.97], [578, 0.93], [578, 0.93], [581, 1.01], [581, 1.01]]}]}, "measured": ["Measured: density 8.09 g/cm³ (CaFe2O4 type, single crystal, X-ray diffraction).", "Measured: volume 13.29 Å³/atom (diffraction)."], "ground_state": {"method": "r²SCAN", "program": "dft", "energy_above_hull_meV_per_atom": 32, "magnetic_order": "none"}, "notes_on_the_results": {"notes": ["As a check, a set that samples the zone more coarsely (one special wavevector, in a supercell of 56 atoms) gives a mean coefficient of 10.3 × 10⁻⁶/K and a mean Grüneisen parameter of 1.45, both at 300 K. Along an axis the two sets' coefficients differ by up to 2.0 × 10⁻⁶/K. Both sets were chosen by the learned potentials PET-MAD and PET-OMat, which give 11.8 and 14.2 × 10⁻⁶/K for the mean coefficient at 300 K, on structures that the potentials relaxed and DFT didn't.", "By 1000 K its length along an axis has changed by over 1.7%, beyond which this first-order theory isn't trusted. At face value, and if the crystal stays solid, its mean coefficients in 10⁻⁶/K are 12.8 at 1000 K, 12.9 at 1300 K and an average of 12.4 from 300 to 1000 K, none of which is counted as a result.", "In the coarser set of wavevectors, the Grüneisen parameters of the groups of modes differ by up to 0.26, and their mean frequencies by up to 18%.", "No mode at these wavevectors has a negative Grüneisen parameter.", "In DFT the crystal has no imaginary mode at the wavevectors that were calculated for these numbers, near the volume that zero-point motion gives it. It is stable throughout the zone in the learned potentials PET-MAD and PET-OMat, on structures that the potentials relaxed and DFT didn't.", "A separate calculation of its harmonic spectrum, by frozen waves, found no imaginary mode at its own wavevectors."]}, "run_times": {"this_property": ["The learned potential PET-MAD, relaxation, and quasi-harmonic phonons in supercells (28-atom unit cell): 15 min on 4 vCPUs (AMD EPYC).", "The learned potential PET-OMat, relaxation, and quasi-harmonic phonons in supercells (28-atom unit cell): 13 min on 4 vCPUs (AMD EPYC).", "r²SCAN single point, 44 runs (28 atoms, 56 k-points): 24 to 41 s each on 4 vCPUs (AMD EPYC), summing to 22 min.", "r²SCAN single point, 150 runs (56 atoms, 16 k-points): from 16 s to 61 s (568 eV cutoff) on 16 vCPUs, summing to 77 min.", "Together these used 24 vCPU-hours."]}}